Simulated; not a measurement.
{"formula": "UAl4", "space_group": "Imma", "property": "magnetic ground state among collinear orders", "method": {"name": "r²SCAN", "program": "dft", "known_error": "On compounds of Ce, Yb and the actinides in our tests, it told rightly whether a magnet has a net moment or is an antiferromagnet in 29 of 41, and gave moments to 30 of 43 that have no magnetic order."}, "notes": ["The moments are spins alone, and a site's is that within a sphere whose radius is about 0.4 of its atom's shortest bond.", "The values with spin–orbit coupling rest on a further run, with no atom moved and the spins started along c. All the others leave it out.", "A partly filled 5f shell has several states in r²SCAN, and a calculation can end in one that is up to 0.1 eV per atom above the lowest, with another gap and another ranking of the magnetic orders. In our tests, r²SCAN's volumes for metals with moments on uranium ran from 4% too small to 7% too large.", "The moments on uranium are the spins alone, without the orbital moment, which opposes the spin and is usually as large or larger. The real moments on uranium, and their order, may be quite different, and in many such metals they vanish.", "The fillings of the 5f orbitals in these states weren't compared, so some of the difference between them may not be a coupling of the spins.", "DFT can miss strong correlation in the 5f bands of uranium, so the real states at the Fermi level may be quite different.", "r²SCAN can give a metal moments that are too large, or that the real one lacks, and can choose the wrong order."], "caution": "Some of these results are doubtful; see the notes after them.", "structure": {"cell": {"a": 4.418, "b": 6.219, "c": 13.837}, "sites": [["U", "4e", 0, 0.25, 0.3917], ["Al", "4a", 0, 0, 0], ["Al", "4e", 0, 0.25, 0.6155], ["Al", "8h", 0, 0.0288, 0.8012]], "relaxed_in": "r²SCAN", "starting_structure": "a calculated one from the Materials Project"}, "values": {"magnetic_order": "antiferromagnetic", "kind_of_order_is_decided_in_this_method": true, "net_moment_μB_per_formula_unit": 0.0, "site_moments_μB": {"U": [2.38, -2.38]}, "with_spin_orbit": {"sizes_of_spin_moments_μB": {"U": 2.2}}, "without_it_on_the_same_k_points": {"sizes_of_spin_moments_μB": {"U": 2.38}}, "list_of_orders_from_another_structure_or_filling": [{"order": "the ground state's order (spins opposed in all of the U–U pairs at 4.35 Å, half at 4.38 Å and all at 4.45 Å)", "energy_meV_per_magnetic_atom": -124}, {"order": "spins opposed in all of the U–U pairs at 4.35 Å, half at 4.38 Å and half at 4.45 Å", "energy_meV_per_magnetic_atom": -111}, {"order": "spins opposed in none of the U–U pairs at 4.35 Å, all at 4.38 Å and all at 4.45 Å", "energy_meV_per_magnetic_atom": -91}, {"order": "spins opposed in all of the U–U pairs at 4.35 Å, half at 4.38 Å and none at 4.45 Å", "energy_meV_per_magnetic_atom": -88}, {"order": "parallel spins", "energy_meV_per_magnetic_atom": 0}]}, "ground_state": {"method": "r²SCAN", "program": "dft", "energy_above_hull_meV_per_atom": 0}, "notes_on_the_results": {"notes": ["By their coarse meshes of k-points, the list's energies can be several meV off.", "The runs in the list of orders had another structure, spin state or filling of the orbitals than the ground state, so their energies don't measure the coupling of its spins.", "Spins are opposed in all of the U–U pairs at 4.32 Å and in all at 4.42 Å. The spins form (101) layers 0.9 to 3.3 Å apart, two up and two down.", "This is the lowest state found from ten collinear starts. The list's distances and energies, per U, are from rougher runs with fewer k-points, on the structure to which parallel spins first relaxed. With the two compared states relaxed and with the full k-points, this state lies 89 meV per U below parallel spins. The list leaves out further states, from −67 up.", "Parallel spins gain 59 meV per U by a distortion that changes the crystal's symmetry, to which an opposed order led, and the comparison allows for that. Much of that gain may come from another filling of the f orbitals, and not from the atoms' moves."]}}